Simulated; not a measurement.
{"formula": "AgBi3O4Cl2", "space_group": "Amm2", "property": "relaxed structure and formation energy", "method": {"name": "r²SCAN", "program": "dft", "known_error": "On oxides and halides in our tests, it missed measured formation enthalpies by 0.07 eV per atom and volumes by 1% on average. Its competing phases and elements may have used any of our builds. Put on one zero, their energies agreed within 0.13 meV per atom in nine of ten, but about one magnetic run in fifty ended in another state."}, "notes": ["A learned potential took the relaxation's first steps, and DFT finished it. No distortion of lower symmetry was looked for, except any that an order of spins or orbitals brings, so the crystal may be unstable against one.", "The values with spin–orbit coupling rest on a further run, with no atom moved. All the others leave it out. In our tests on four compounds of Pb, formation energies lay 0.12 eV per atom below measured enthalpies on average without the coupling, and 0.03 below with it.", "The hull is built from a list of measured and predicted phases of these elements, in the same method. Most of those were relaxed by a learned potential and then loosely by DFT, which in a few left the potential's cell as it was.", "In our tests the cohesive energies of 22 transition metals missed by 0.4 eV per atom on average, and a compound carries its elements' errors in proportion.", "Without spin–orbit coupling, which lowers free atoms of Tl, Pb, Bi and Po, the cohesive energy is too high.", "A label such as Bi1 counts that element's sites, in the structure's order.", "The formation energy is relative to fcc Ag, rhombohedral Bi, O₂ molecules and Cl₂ molecules.", "r²SCAN puts Cu's and Ag's filled d levels too high, so such a compound's gap is typically 0.8 to 1.5 eV too narrow, and can close.", "With spin–orbit coupling a gap in r²SCAN is usually too narrow, so it needn't be nearer the real one than the gap without."], "values": {"formation_energy_eV_per_atom": -1.208, "energy_above_hull_meV_per_atom": 7, "cohesive_energy_eV_per_atom": 3.58, "band_gap_eV": 2.16, "gap_is_direct": false, "least_direct_gap_eV": 2.17, "density_g_per_cm3": 7.84, "volume_Å3_per_atom": 18.42, "magnetic_order": "none", "formation_energy_with_spin_orbit_eV_per_atom": -1.076, "band_gap_with_spin_orbit_eV": 1.85, "least_direct_gap_with_spin_orbit_eV": 1.86, "dimensions_of_bonding": 3, "is_polar": true, "nearest_neighbours_Å": {"Bi–O": 2.22, "Ag–O": 2.49, "Ag–Cl": 3.13}, "neighbours": {"Ag": "4 O at 2.49 Å and 4 Cl (2 at 3.13 and 2 at 3.21 Å) [AgO₄Cl₄ square antiprism]", "Bi1, Bi2 and Bi3": "4 O at 2.22 to 2.24 Å and 4 Cl at 3.29 to 3.42 Å [more Cl from 4.04 Å]", "O": "3 Bi (1 at 2.22, 1 at 2.23 and 1 at 2.24 Å) and 1 Ag at 2.49 Å", "Cl1": "2 Ag at 3.21 Å and 6 Bi (2 at 3.33, 2 at 3.34 and 2 at 3.36 Å)", "Cl2": "2 Ag at 3.13 Å and 2 Bi at 3.29 Å"}, "shortest_distances_of_other_pairs_Å": {"Ag–Bi": 3.5, "Bi–Bi": 3.56}, "lowest_mixture_of_other_formulas": [{"formula": "Bi24O31Cl10", "space_group": "P2/c", "share_of_atoms": 0.8, "formation_energy_eV_per_atom": -1.369, "structure_is_from": "the Materials Project"}, {"formula": "AgCl", "space_group": "Fm-3m", "share_of_atoms": 0.154, "formation_energy_eV_per_atom": -0.642, "structure_is_from": "the Materials Project"}, {"formula": "Ag5BiO4", "space_group": "P2_1/c", "share_of_atoms": 0.046, "formation_energy_eV_per_atom": -0.448, "structure_is_from": "the Materials Project"}], "energy_above_that_mixture_meV_per_atom": 7}, "structure": {"cell": {"a": 5.5, "b": 5.517, "c": 12.144}, "sites": [["Ag", "2a", 0, 0, 0], ["Bi", "2a", 0, 0, 0.2879], ["Bi", "2b", 0.5, 0, 0.4754], ["Bi", "2b", 0.5, 0, 0.79], ["O", "8f", 0.2574, 0.2415, 0.379], ["Cl", "2a", 0, 0, 0.6346], ["Cl", "2b", 0.5, 0, 0.123]], "relaxed_in": "r²SCAN", "before_relaxation": {"source": "a calculated one, made by putting other elements into a structure from the Materials Project or the Crystallography Open Database and relaxing it with the learned potential PET-OMat", "space_group": "Amm2", "cell": {"a": 5.575, "b": 5.591, "c": 12.25}, "sites": [["Ag", "2a", 0, 0, 0], ["Bi", "2a", 0, 0, 0.2902], ["Bi", "2b", 0.5, 0, 0.4778], ["Bi", "2b", 0.5, 0, 0.7923], ["O", "8f", 0.2571, 0.2419, 0.3821], ["Cl", "2a", 0, 0, 0.6396], ["Cl", "2b", 0.5, 0, 0.1288]]}}, "notes_on_the_results": {"notes": ["Through its 4 O and 4 Cl, Ag shares faces with 5 Bi, edges with 8 Bi, and corners with 4 Ag and 4 Bi. Through its 4 O and 4 Cl, Bi1 shares faces with 1 Ag and 4 Bi, edges with 2 Ag and 6 Bi, and corners with 4 Ag and 4 Bi. Through its 4 O and 4 Cl, Bi2 shares faces with 4 Ag and 1 Bi, edges with 8 Bi, and corners with 8 Bi. Through its 4 O and 4 Cl, Bi3 shares faces with 5 Bi, edges with 6 Ag and 2 Bi, and corners with 8 Bi.", "Another structure of this formula, one built by analogy with a form of LiBi₃O₄Cl₂, in space group Cmcm, lies 6 meV per atom below the crystal. That structure has a formation energy of −1.214 eV per atom and 18.5 Å³ per atom, and is listed with 20 atoms in its primitive cell. On its own mesh of k-points, that structure's gap is 2.6 eV in r²SCAN.", "No moments survive from a start with parallel spins.", "The band gap is indirect, from Γ to the zone-boundary point k = (0, 0, 1). The least direct gap lies at the zone-boundary point k = (0, 0, 1). Here k is in the reciprocal axes of the conventional cell."]}, "run_times": {"relaxation_and_ground_state": ["The learned potential PET-MAD, first guess at the structure, which DFT may not use (10 atoms): 20 s on 4 vCPUs (AMD EPYC).", "r²SCAN single point, 2 runs (10 atoms): 7 s (36 k-points) and 14 s (48 k-points, spin-polarised) on 4 vCPUs (Intel Xeon).", "r²SCAN relaxation (10 atoms, 48 k-points, 7 steps): 22 s on 4 vCPUs (Intel Xeon).", "r²SCAN relaxation (10 atoms, 200 k-points, 2 steps): 8 s on 16 vCPUs (Intel Xeon).", "r²SCAN single point with band energies, 2 runs (10 atoms, 48 k-points): 11 s (bands at 8 k-points) and 28 s (bands at 62 k-points) on 4 vCPUs (Intel Xeon).", "r²SCAN+SOC single point with band energies (10 atoms, 36 k-points, bands at 9 k-points): 20 s on 4 vCPUs (Intel Xeon).", "r²SCAN+SOC single point with band energies (10 atoms, 36 k-points, with a search for the band edges over many further k-points): 13 s on 16 vCPUs (Intel Xeon).", "Together these used 14 vCPU-minutes."]}}